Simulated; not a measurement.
{"formula": "Ba3Al3As5", "space_group": "R-3c", "property": "relaxed structure and formation energy", "method": {"name": "r²SCAN+rVV10", "program": "dft"}, "notes": ["A learned potential took the relaxation's first steps, and DFT finished it. No distortion of lower symmetry was looked for, except any that an order of spins or orbitals brings, so the crystal may be unstable against one.", "The hull is built from a list of measured and predicted phases of these elements, in the same method. Most of those were relaxed by a learned potential and then loosely by DFT, which in a few left the potential's cell as it was.", "A label such as Ba1 counts that element's sites, in the structure's order.", "The formation energy is relative to bcc Ba, fcc Al and grey As.", "Our list of phases has no other structure of this formula, so none was compared.", "The gap in r²SCAN+rVV10 is typically 20 to 30% too narrow, by our tests."], "structure": {"cell": {"a": 14.969, "c": 29.713}, "sites": [["Ba", "6a", 0, 0, 0.25], ["Ba", "12c", 0, 0, 0.1017], ["Ba", "36f", 0.0243, 0.472, 0.3272], ["Al", "18e", 0.271, 0, 0.25], ["Al", "36f", 0.0315, 0.4767, 0.0489], ["As", "18e", 0.6306, 0, 0.25], ["As", "36f", 0.0393, 0.2237, 0.9313], ["As", "36f", 0.0633, 0.1988, 0.3117]], "relaxed_in": "r²SCAN+rVV10", "before_relaxation": {"source": "a measured one from the Crystallography Open Database", "space_group": "R-3c", "cell": {"a": 14.973, "c": 29.689}, "sites": [["Ba", "6a", 0, 0, 0.25], ["Ba", "12c", 0, 0, 0.1022], ["Ba", "36f", 0.0237, 0.4721, 0.3271], ["Al", "18e", 0.2712, 0, 0.25], ["Al", "36f", 0.0319, 0.4764, 0.0489], ["As", "18e", 0.6302, 0, 0.25], ["As", "36f", 0.0391, 0.2235, 0.931], ["As", "36f", 0.0632, 0.1987, 0.3116]]}}, "values": {"formation_energy_eV_per_atom": -1.09, "energy_above_hull_meV_per_atom": 0, "cohesive_energy_eV_per_atom": 4.11, "band_gap_eV": 1.63, "gap_is_direct": false, "least_direct_gap_eV": 1.68, "density_g_per_cm3": 4.5, "volume_Å3_per_atom": 29.12, "magnetic_order": "none", "dimensions_of_bonding": 3, "is_polar": false, "nearest_neighbours_Å": {"Al–As": 2.41, "Ba–As": 3.21}, "neighbours": {"Ba1": "6 As at 3.21 Å [BaAs₆ octahedron, angles 78 to 105°]", "Ba2": "6 As (3 at 3.25 and 3 at 3.68 Å)", "Ba3": "7 As at 3.22 to 3.80 Å and 4 Al (1 at 3.65, 1 at 3.75 and 2 at 3.77 Å) [1 more As at 4.43 Å]", "Al1": "4 As (2 at 2.46 and 2 at 2.54 Å) and 2 Al at 3.06 Å [AlAs₄ tetrahedron, angles 104 to 119°]", "Al2": "4 As at 2.41 to 2.56 Å and 1 Al at 3.06 Å [AlAs₄ tetrahedron, angles 100 to 124°]", "As1": "2 Al at 2.41 Å (123° apart) and 4 Ba (2 at 3.45 and 2 at 3.52 Å)", "As2": "2 Al at 2.44 and 2.46 Å (77° apart) and 4 Ba at 3.22 to 3.45 Å", "As3": "3 Al (1 at 2.49, 1 at 2.54 and 1 at 2.56 Å) and 4 Ba at 3.21 to 3.80 Å"}, "lowest_mixture_of_other_formulas": [{"formula": "Ba3Al2As4", "space_group": "Pnma", "share_of_atoms": 0.818, "formation_energy_eV_per_atom": -1.187, "structure_is_from": "the Materials Project"}, {"formula": "AlAs", "space_group": "F-43m", "share_of_atoms": 0.182, "formation_energy_eV_per_atom": -0.608, "structure_is_from": "the Materials Project"}], "energy_above_that_mixture_meV_per_atom": -8}, "measured": ["Measured at 200 K: a = 14.973 Å and c = 29.689 Å (He et al., Inorganic Chemistry, 2012; COD 4331796). The relaxed volume is the same. In the measured cell, the relaxed fractional coordinates put every atom within 0.02 Å of its measured place.", "Measured: density 4.499 g/cm³ (rhombohedral, 200 K, from X-ray cell).", "Measured: volume 29.11 Å³/atom (200 K, diffraction)."], "notes_on_the_results": {"notes": ["Through its 6 As, Ba1 shares faces with 2 Ba, edges with 6 Ba and 3 Al, and corners with 12 Al. Through its 6 As, Ba2 shares faces with 4 Ba, edges with 3 Al, and corners with 6 Ba (Ba–As–Ba 116 to 120°) and 9 Al. Through its 7 As, Ba3 shares faces with 2 Ba, edges with 3 Ba and 6 Al, and corners with 9 Ba and 4 Al. Through its 4 As, each Al shares edges with 5 Ba and 2 Al, and corners with 6 Ba and 2 Al (Al–As–Al 114 to 123°).", "The relaxed crystal is itself among the listed phases, one from the Materials Project, and the Materials Project or the COD lists a sample in its space group.", "No moments survive from a start with parallel spins.", "The band gap is indirect, from the zone-boundary point k = (0, 0.5, 1) to Γ. The least direct gap lies at the zone-boundary point k = (0, 0.5, 1). Here k is in the reciprocal axes of the conventional cell."], "on_the_method": {"known_error": "On compounds with a large volume per atom in our tests, it missed measured formation enthalpies by 0.06 eV per atom and volumes by 1.7% on average. Its competing phases and elements may have used any of our builds. Put on one zero, their energies agreed within 0.13 meV per atom in nine of ten, but about one magnetic run in fifty ended in another state."}}, "run_times": {"relaxation_and_ground_state": ["The learned potential PET-MAD, first guess at the structure, which DFT may not use (66 atoms): 14 s on 4 vCPUs (Intel Xeon).", "r²SCAN+rVV10 single point, 2 runs (66 atoms): 22 s (9 k-points, spin-polarised) and 25 s (3×3×3 k-mesh) on 16 vCPUs (AMD EPYC).", "r²SCAN+rVV10 relaxation (66 atoms, 9 k-points, 6 steps): 31 s on 16 vCPUs (AMD EPYC).", "r²SCAN+rVV10 single point with band energies, 2 runs (66 atoms, 9 k-points): 49 s (bands at 21 k-points) and 65 s (bands at 25 k-points) on 16 vCPUs (AMD EPYC).", "Together these used 52 vCPU-minutes."]}}